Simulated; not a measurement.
{"formula": "Np(PO4)F2", "space_group": "Pmmn", "property": "relaxed structure and formation energy", "method": {"name": "r²SCAN+rVV10", "program": "dft", "known_error": "On compounds of Pa to Cm in our tests, with or without rVV10, it missed over 50 measured formation enthalpies by 0.07 to 0.08 eV per atom and 147 volumes by 2.2% on average."}, "notes": ["The values with spin–orbit coupling rest on a further run, with no atom moved and the spins started along c. All the others leave it out. With Pa to Cm we haven't tested the coupling's effect on the formation energy against measurement, and it can differ much between functionals and between programs.", "The hull is built from a list of measured and predicted phases of these elements, in the same method. Most of those were relaxed by a learned potential and then loosely by DFT, which in a few left the potential's cell as it was.", "In our tests the cohesive energies of Th to Cm missed by up to 1 eV per atom.", "A label such as O1 counts that element's sites, in the structure's order.", "Our list of phases has no other structure of this formula, so none was compared.", "A partly filled 5f shell has several states in r²SCAN, and a calculation can end in one that is up to 0.1 eV per atom above the lowest, with another gap and another ranking of the magnetic orders.", "The moments on neptunium are the spins alone, without the orbital moment, which opposes the spin and is usually as large or larger. The real moments on neptunium, and their order, may be quite different, or they may vanish.", "Neptunium has no stable isotope, so this crystal is radioactive.", "With spin–orbit coupling a gap in r²SCAN+rVV10 is usually too narrow, so it needn't be nearer the real one than the gap without.", "r²SCAN+rVV10 can choose the wrong magnetic order, or give one to a crystal that really has none."], "caution": "Some of these results are doubtful; see the notes after them.", "structure": {"origin_choice": 2, "cell": {"a": 5.522, "b": 6.891, "c": 7.066}, "sites": [["Np", "2a", 0.25, 0.25, 0.2455], ["P", "2b", 0.25, 0.75, 0.0955], ["O", "4e", 0.25, 0.5679, 0.2163], ["O", "4f", 0.5232, 0.25, 0.0336], ["F", "4f", -0.0007, 0.25, 0.4508]], "relaxed_in": "r²SCAN+rVV10", "before_relaxation": {"source": "a calculated one from the Alexandria database", "space_group": "Pmmn", "origin_choice": 2, "cell": {"a": 5.648, "b": 6.934, "c": 7.248}, "sites": [["Np", "2a", 0.25, 0.25, 0.233], ["P", "2b", 0.25, 0.75, 0.0964], ["O", "4e", 0.25, 0.5673, 0.2157], ["O", "4f", 0.5249, 0.25, 0.0283], ["F", "4f", 0.0001, 0.25, 0.432]]}}, "values": {"formation_energy_eV_per_atom": -2.947, "energy_above_hull_meV_per_atom": 78, "cohesive_energy_eV_per_atom": 5.65, "band_gap_eV": 0.93, "gap_is_direct": false, "least_direct_gap_eV": 1.01, "density_g_per_cm3": 4.57, "volume_Å3_per_atom": 16.81, "magnetic_order": "ferromagnetic", "kind_of_order_is_decided_in_this_method": false, "net_moment_μB_per_formula_unit": 2.0, "formation_energy_with_spin_orbit_eV_per_atom": -2.967, "band_gap_with_spin_orbit_eV": 0.79, "dimensions_of_bonding": 2, "is_polar": false, "nearest_neighbours_Å": {"P–O": 1.52, "Np–F": 2.0}, "neighbours": {"Np": "2 F at 2.00 Å and 4 O (2 at 2.13 and 2 at 2.20 Å) [NpF₂O₄ octahedron, angles 86 to 94°]", "P": "4 O (2 at 1.52 and 2 at 1.55 Å)", "O1": "1 P at 1.52 Å and 1 Np at 2.20 Å", "O2": "1 P at 1.55 Å and 1 Np at 2.13 Å", "F": "1 Np at 2.00 Å"}, "lowest_mixture_of_other_formulas": [{"formula": "NpP2O6F2", "space_group": "P-3m1", "share_of_atoms": 0.688, "formation_energy_eV_per_atom": -2.921, "structure_is_from": "Alexandria"}, {"formula": "NpO2F2", "space_group": "R-3m", "share_of_atoms": 0.312, "formation_energy_eV_per_atom": -3.255, "structure_is_from": "the Materials Project"}], "energy_above_that_mixture_meV_per_atom": 78}, "notes_on_the_results": {"notes": ["DFT reaches this structure both by itself and after a learned potential has taken the relaxation's first steps. No distortion of lower symmetry was looked for, except any that an order of spins or orbitals brings, so the crystal may be unstable against one.", "Through its 4 O and 2 F, Np shares corners with 4 P. Through its 4 O, P shares corners with 4 Np.", "The strongest bonds, judged by their lengths, form layers, and the shortest contact between those is O–F at 3.00 Å.", "The formation energy is relative to α-Np, black P (measured enthalpies usually start from red P or else from white P, which lies higher), O₂ molecules and F₂ molecules.", "The magnetic order is undecided, since the lowest states are too close to rank with confidence.", "The band gap is indirect, from Γ to the zone-boundary point k = (0.5, 0.5, 0.5). Both edges of the gap belong to the majority spin. The least direct gap within one spin lies at Γ. r²SCAN puts the filled 5f levels of neptunium too high and the empty ones too low, so the real gap may be much wider than r²SCAN's, as it was by 1.5 to 2 eV in our tests of three dioxides. Here k is in the reciprocal axes of the conventional cell.", "A run with spin–orbit coupling can settle in several states, so it was started both afresh and from the saved density of a run without the coupling. The two ended 4 meV per Np atom apart, which is too close to rank. The values with the coupling are those of the start from the density, and the fresh start had a gap of 0.91 eV. These starts can't rule out a still lower state. Each run that read the density was on the DFT code, and its time includes a repeat of the run that saved it."]}, "run_times": {"relaxation_and_ground_state": ["The learned potential PET-OMat, first guess at the structure, which DFT may not use (16 atoms): 13 s on 4 vCPUs (Intel Xeon).", "r²SCAN+rVV10 single point, 8 runs (16 atoms): from 28 s (48 k-points, light settings) to 95 s (36 k-points, spin-polarised) on 4 vCPUs (Intel Xeon), summing to 7.3 min.", "r²SCAN+rVV10 single point, 21 runs (spin-polarised): from 15 s to 3.1 min (both of those: 32 atoms, 24 k-points, light settings) on 16 vCPUs, summing to 17 min.", "r²SCAN+rVV10 relaxation, 8 runs (spin-polarised): from 44 s (16 atoms, 160 k-points, 2 steps) to 7.0 min (32 atoms, 96 k-points, 2 steps) on 16 vCPUs (Intel Xeon), summing to 24 min.", "r²SCAN+rVV10 single point with band energies, 3 runs (16 atoms, spin-polarised): from 47 s (48 k-points, bands at 18 k-points) to 78 s (192 k-points, bands at 114 k-points) on 16 vCPUs (Intel Xeon), summing to 3.3 min.", "r²SCAN+rVV10+SOC single point with band energies (16 atoms, 48 k-points, bands at 18 k-points): 2.0 min on 16 vCPUs (Intel Xeon).", "r²SCAN+rVV10+SOC single point with band energies, 2 runs (16 atoms, 48 k-points): 11 min (bands at 18 k-points) and 24 min (with a search for the band edges over many further k-points) on 4 vCPUs (Intel Xeon).", "Together these used 15 vCPU-hours."]}}